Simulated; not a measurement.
{"formula": "ZrCoAu", "space_group": "Cmcm", "property": "Mössbauer parameters", "of": {"nucleus": "197Au"}, "method": {"name": "r²SCAN", "program": "dft", "known_error": "Those of linear gold(I) were 11 to 38% too small, and those of square-planar gold(III) up to 1.9 mm/s off, most of all where the measured one is near zero. These runs use the DFT code's usual PAW data, as the ground state did."}, "notes": ["The hyperfine field rests on the calculated magnetic order, leaves out its orbital and dipolar parts, which can be as large, and isn't given as a value. It has hardly been tested at this nucleus, and may be several times off.", "Spin–orbit coupling is left out, which can move the gradients at and beside Au. In our tests it moved some heavy elements' by next to nothing, and Bi's in Bi₂Se₃ by over half.", "The gradients are those of the magnetic state, whose order, uneven filling of the orbitals or slight distortion can give a site a gradient or an asymmetry that the structure's symmetry forbids.", "The line was fitted to shifts from −1.47 to +2.45 mm/s, so one outside that range may be further off.", "The remaining notes are on the crystal's structure and ground state.", "r²SCAN puts the magnetic metals Cr, Fe and Co too low in energy beside many of their compounds, so one that has been made can seem unstable, most of all where that element is among its competing phases.", "r²SCAN can give a metal moments that are too large, or that the real one lacks, and can choose the wrong order."], "caution": "The crystal's structure or ground state is in some doubt; see the notes after the results.", "structure": {"cell": {"a": 3.387, "b": 16.419, "c": 3.622}, "sites": [["Zr", "4c", 0, 0.1069, 0.25], ["Co", "4c", 0, 0.4578, 0.25], ["Au", "4c", 0, 0.2956, 0.25]], "relaxed_in": "r²SCAN", "starting_structure": "a calculated one from the Alexandria database"}, "values": {"sites": {"Au": {"isomer_shift_mm_per_s": null, "quadrupole_splitting_mm_per_s": -2.46, "Vzz_1e21_V_per_m2": -23.2, "asymmetry": 0.01, "Vzz_axis": "along b (towards a neighbouring Co)", "contact_hyperfine_field_T": null}}}, "ground_state": {"method": "r²SCAN", "program": "dft", "energy_above_hull_meV_per_atom": 51, "magnetic_order": "antiferromagnetic", "kind_of_order_is_decided_in_this_method": false}, "notes_on_the_results": {"notes": ["The parameters are for atoms at rest. Velocities are for the γ ray of 77.3 keV. The splitting has the sign of eQVzz, for the ground level's tabulated quadrupole moment Q of +547 mb (Stone, IAEA, INDC(NDS)-0833, 2021).", "At Au the isomer shift comes out as +3.96 mm/s.", "At Au the calculation gives a contact hyperfine field of size 7.8 T.", "By Löwdin's projections in the DFT code, Au's d orbitals hold 9.61 electrons, and dxy + dx²−y² − (dxz + dyz)/2 − dz² is +0.03, with z along the axis of Vzz. These counts move charge from anions to cations, so they compare only between sites with like neighbours, and to about 0.03 electron. A positive imbalance makes Vzz more positive, but uneven p orbitals, which aren't counted, often outweigh it.", "The isomer shift is against a source in Pt, from the density at the nucleus by a straight line that is fitted to the measured shifts of 12 sites. It misses those by nearly a fifth of their range, so the shift isn't given as a value.", "The remaining notes are on the crystal's structure and ground state.", "The magnetic order is undecided, since the lowest states are too close to rank with confidence."]}, "run_times": {"this_property": ["r²SCAN single point with electric field gradients (12 atoms, 936 k-points, spin-polarised): 52 s on 16 vCPUs (Intel Xeon).", "r²SCAN single point with electric field gradients on a coarser k-mesh as a check (12 atoms, 440 k-points, spin-polarised): 54 s on 4 vCPUs (Intel Xeon).", "r²SCAN single point (12 atoms, 594 k-points, spin-polarised): 76 s on 16 vCPUs (AMD EPYC).", "Together these used 38 vCPU-minutes."]}}